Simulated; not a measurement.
{"formula": "Na2AgScCl6", "space_group": "R3", "property": "effective masses", "method": {"name": "r²SCAN+rVV10 without spin–orbit coupling or phonons, as the bare bands' conductivity masses, averaged over each edge's carriers at 300 K", "program": "The DFT code and BoltzTraP2 26.3.1", "known_error": "We have no test on bands as narrow as its holes', whose masses depend strongly on the functional, and whose real carriers often hop as small polarons, while in our tests the electrons' masses of 12 semiconductors were 8% off HSE06's."}, "notes": ["A carrier's mass is the harmonic mean over directions.", "The distance to the next band is the least at one k-point, among the states within 0.1 eV of the edge.", "Coordinates of k are in the reciprocal axes of the conventional cell.", "The remaining notes are on the crystal's structure and ground state.", "r²SCAN+rVV10 puts Cu's and Ag's filled d levels too high, so such a compound's gap is typically 1 to 2 eV too narrow, and can close."], "values": {"electron_mass_mₑ": 2.5, "electron_masses_by_direction_mₑ": {"in the ab plane": 2.4, "along c": 2.9}, "electron_density_of_states_mass_mₑ": 4.5, "effective_density_of_conduction_states_at_300_K_per_cm3": 2.4e+20, "conduction_bottom_at": "zone-boundary point k = (0, 0.5, 1)", "distance_to_the_next_conduction_band_eV": 0.13, "hole_mass_mₑ": 5.3, "hole_masses_by_direction_mₑ": {"in the ab plane": 5.8, "along c": 4.5}, "hole_density_of_states_mass_mₑ": 11, "effective_density_of_valence_states_at_300_K_per_cm3": 9.4e+20, "valence_top_at": "zone-boundary point k = (0.5, 0, 0.5)", "distance_to_the_next_valence_band_eV": 0.0}, "structure": {"cell": {"a": 6.76, "c": 17.911}, "sites": [["Na", "3a", 0, 0, 0], ["Na", "3a", 0, 0, 0.4892], ["Ag", "3a", 0, 0, 0.2004], ["Sc", "3a", 0, 0, 0.6898], ["Cl", "9b", 0.0093, 0.3783, 0.4317], ["Cl", "9b", 0.0463, 0.6792, 0.2701]], "relaxed_in": "r²SCAN+rVV10", "starting_structure": "a calculated one from the Alexandria database"}, "ground_state": {"method": "r²SCAN+rVV10", "program": "dft", "energy_above_hull_meV_per_atom": 11, "magnetic_order": "none"}, "run_times": {"this_property": ["r²SCAN+rVV10 single point with band energies, 2 runs (10 atoms, 50 k-points): 8 s (bands at 17 k-points) and 16 s (bands at 40 k-points) on 4 vCPUs.", "r²SCAN+rVV10 single point with band energies, 4 runs (10 atoms, 50 k-points): from 19 s (bands at 204 k-points) to 30 s (bands at 320 k-points) on 16 vCPUs (Intel Xeon), summing to 92 s.", "BoltzTraP2, band interpolation and Boltzmann transport (10 atoms, 5 bands, 513 irreducible k-points): 18 s on 4 vCPUs (AMD EPYC).", "Together these used 27 vCPU-minutes."]}}